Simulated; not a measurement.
{"title": "The residual resistivity of amorphous Ta36Al24N40", "composition, at.%": {"Ta": 35.7, "Al": 24.3, "N": 40.0}, "series": ["The residual resistivity of amorphous Ta–Al–N with Ta:Al about 3:2", "The residual resistivity of amorphous Ta–Al–N with about 40 at.% N"], "method": "The Kubo–Greenwood formula, summed by our own script on the levels and velocities of plane-wave PAW DFT in VASP 6.6.1, in r²SCAN, PBEsol and LDA, all on structures that PBEsol relaxed at 520 eV on 2×2×2 k-points. Each method has one self-consistent run on each cell, on 8 other inequivalent k-points, at 400 eV, with a Gaussian smearing of 0.1 eV and the PBE PAW datasets N, Al and Ta. The runs have no spin, and no moments were tried. A periodic cell conducts perfectly by itself, so each one's conductivity, as a mean over directions, was summed with an added scattering rate η of 0.1 to 0.5 eV (a Lorentzian's half width), and fitted to 1/(ρ + aη) + cη. The result is the cells' mean ρ, and the extrapolation is our own. The atoms are at rest, so it leaves out phonons, as well as grain boundaries, surfaces, spin–orbit coupling and localisation beyond the cell.", "structures found by": "Three glasses of 140 atoms in a cube were quenched on the learned potential PET-MAD-XS, which has no spin, with every mass set to 40 u. Each random packing was held at 4200 K for 4 ps, cooled to 1260 K at a fixed volume, in 20 ps, and then further at zero pressure. The learned potential PET-MAD relaxed its atoms, and PBEsol then relaxed those and its volume. That is a far faster quench than any real one, and a deposited film may be less dense, differently ordered, partly crystalline or of several phases.", "our tests": "We haven't tested the size of the glass's cell, or the speed of its quench.", "lab check": "This method missed its lab check on glasses. r²SCAN (or PBEsol, for one with moments) was off by a factor of 1.5 on average, where our limit for passing is 1.35, against the measured resistivities of 14 amorphous alloys of transition metals with Si, Al or N. It was too low for 12 of them, and sevenfold too low for the richest in Si. It also put two of Ti with Si in the wrong order, among three pairs that differ only in composition. All were of two elements, only one had N, and none had Cu, Ru, Rh, Ir, B, C, O or two transition metals.", "doubts": ["Some of these results are doubtful; see the notes after them."], "results": {"r²SCAN": {"the residual resistivity, in µΩ·cm": 378, "the same from each cell alone, µΩ·cm": [350, 390, 392], "the same from η of 0.2 to 0.6 eV, µΩ·cm": 374, "states at the Fermi level, per eV and atom": 0.3}, "PBEsol": {"the residual resistivity, in µΩ·cm": 346, "the same from each cell alone, µΩ·cm": [325, 360, 352], "the same from η of 0.2 to 0.6 eV, µΩ·cm": 342, "states at the Fermi level, per eV and atom": 0.33}, "LDA": {"the residual resistivity, in µΩ·cm": 343, "the same from each cell alone, µΩ·cm": [324, 357, 347], "the same from η of 0.2 to 0.6 eV, µΩ·cm": 339, "states at the Fermi level, per eV and atom": 0.33}}, "the methods' range, as % of their mean": 10, "each element's rough share of the states at the Fermi level within the atoms' spheres, in r²SCAN, %": {"Ta": 84, "Al": 4, "N": 11}, "the relaxed cells, in PBEsol": {"density, g/cm³": 9.81, "shortest and typical distance from an atom of the first element to the nearest of the second, Å": {"Al–Al": [2.5, 2.71], "Al–Ta": [2.51, 2.75], "Al–N": [1.79, 1.91], "Ta–Ta": [2.66, 2.87], "Ta–N": [1.93, 2.05], "N–N": [2.41, 2.7]}}, "the first cell": {"vectors, Å": [[12.214, 0.0, 0.0], [0.0, 12.214, 0.0], [0.0, 0.0, 12.214]], "atoms, Å": [["N", 5.31, 11.96, 10.56], ["N", 0.06, 11.27, 2.4], ["N", 10.44, 11.84, 7.42], ["N", 10.07, 9.75, 9.0], ["N", 1.97, 11.08, 4.07], ["N", 4.38, 7.5, 1.23], ["N", 4.49, 8.21, 7.83], ["N", 9.37, 5.49, 11.9], ["N", 7.83, 8.8, 11.79], ["N", 7.96, 0.37, 5.65], ["N", 5.34, 4.89, 7.94], ["N", 10.83, 7.84, 10.68], ["N", 4.29, 9.44, 11.33], ["N", 6.85, 3.15, 6.42], ["N", 12.15, 6.7, 5.91], ["N", 7.88, 10.32, 7.08], ["N", 2.24, 1.92, 6.28], ["N", 5.33, 1.71, 8.64], ["N", 0.74, 5.56, 10.91], ["N", 4.88, 11.72, 1.29], ["N", 2.76, 10.46, 8.95], ["N", 3.31, 1.42, 2.72], ["N", 2.39, 10.75, 1.04], ["N", 2.23, 7.67, 10.08], ["N", 10.39, 0.07, 4.14], ["N", 2.74, 5.22, 0.59], ["N", 7.61, 10.01, 4.43], ["N", 2.65, 4.6, 8.95], ["N", 11.86, 11.94, 10.55], ["N", 7.31, 3.42, 9.6], ["N", 1.15, 8.33, 1.09], ["N", 4.47, 3.7, 10.91], ["N", 9.64, 2.23, 7.78], ["N", 9.41, 0.39, 9.78], ["N", 2.82, 0.23, 10.8], ["N", 8.3, 1.93, 11.81], ["N", 4.93, 1.63, 5.09], ["N", 10.55, 2.78, 5.39], ["N", 10.21, 1.64, 1.39], ["N", 5.24, 11.78, 7.32], ["N", 0.44, 10.7, 6.2], ["N", 4.17, 3.95, 3.1], ["N", 0.32, 8.82, 7.98], ["N", 12.11, 2.09, 3.26], ["N", 0.47, 3.89, 6.8], ["N", 0.65, 9.7, 11.08], ["N", 5.18, 11.12, 4.16], ["N", 7.25, 10.73, 9.37], ["N", 8.99, 4.02, 2.21], ["N", 10.42, 9.57, 5.64], ["N", 2.12, 4.89, 4.53], ["N", 6.66, 5.29, 11.38], ["N", 6.44, 2.2, 2.75], ["N", 10.48, 11.08, 0.37], ["N", 2.19, 2.32, 0.11], ["N", 0.14, 8.64, 3.81], ["Al", 2.12, 0.04, 8.67], ["Al", 6.12, 12.18, 8.93], ["Al", 3.97, 5.43, 4.25], ["Al", 1.44, 9.24, 9.4], ["Al", 8.22, 5.01, 10.17], ["Al", 3.53, 4.71, 7.1], ["Al", 11.2, 10.1, 7.38], ["Al", 5.92, 8.03, 5.61], ["Al", 1.58, 6.11, 9.26], ["Al", 6.06, 4.86, 5.95], ["Al", 6.22, 3.23, 8.15], ["Al", 10.56, 12.09, 2.12], ["Al", 7.98, 4.5, 3.76], ["Al", 3.62, 10.22, 4.63], ["Al", 6.94, 11.05, 1.35], ["Al", 9.52, 9.81, 1.54], ["Al", 8.91, 11.16, 8.54], ["Al", 1.46, 9.14, 6.5], ["Al", 9.32, 8.05, 9.23], ["Al", 2.38, 6.82, 1.63], ["Al", 6.78, 6.32, 8.05], ["Al", 11.98, 7.04, 7.75], ["Al", 10.45, 5.26, 2.73], ["Al", 3.41, 7.39, 6.36], ["Al", 6.4, 6.5, 3.5], ["Al", 4.46, 5.1, 9.58], ["Al", 8.82, 7.46, 2.89], ["Al", 5.8, 0.59, 12.16], ["Al", 6.15, 9.6, 3.39], ["Al", 9.57, 5.82, 7.79], ["Al", 11.63, 3.2, 10.63], ["Al", 3.75, 10.94, 10.45], ["Al", 5.75, 3.84, 2.18], ["Al", 8.57, 9.16, 5.8], ["Ta", 11.78, 10.64, 4.4], ["Ta", 10.76, 7.75, 4.87], ["Ta", 7.01, 1.93, 4.75], ["Ta", 10.1, 2.58, 3.36], ["Ta", 0.73, 4.08, 3.33], ["Ta", 4.19, 1.76, 10.29], ["Ta", 4.11, 1.32, 6.94], ["Ta", 10.37, 0.76, 11.62], ["Ta", 0.23, 5.07, 0.65], ["Ta", 2.24, 4.0, 11.05], ["Ta", 6.56, 9.14, 8.17], ["Ta", 4.08, 7.92, 3.33], ["Ta", 1.67, 2.77, 8.16], ["Ta", 4.8, 5.87, 0.04], ["Ta", 5.19, 0.59, 3.13], ["Ta", 7.64, 5.41, 1.01], ["Ta", 6.54, 3.21, 11.53], ["Ta", 8.46, 11.7, 3.7], ["Ta", 0.37, 2.24, 5.38], ["Ta", 9.44, 7.49, 0.08], ["Ta", 0.52, 7.65, 11.53], ["Ta", 9.64, 3.52, 0.22], ["Ta", 0.1, 2.33, 1.05], ["Ta", 1.49, 6.85, 4.42], ["Ta", 2.76, 3.48, 1.71], ["Ta", 4.15, 9.81, 1.06], ["Ta", 8.28, 6.46, 5.61], ["Ta", 4.37, 8.0, 9.89], ["Ta", 3.02, 0.52, 0.81], ["Ta", 9.83, 0.93, 6.04], ["Ta", 4.0, 10.17, 7.36], ["Ta", 1.83, 12.1, 5.86], ["Ta", 1.66, 9.51, 2.68], ["Ta", 9.0, 2.36, 9.81], ["Ta", 6.94, 7.21, 10.64], ["Ta", 3.17, 2.69, 4.47], ["Ta", 6.37, 9.96, 10.98], ["Ta", 8.83, 3.65, 6.25], ["Ta", 11.33, 4.82, 5.45], ["Ta", 6.5, 11.22, 5.81], ["Ta", 10.85, 5.73, 10.32], ["Ta", 11.14, 3.66, 8.09], ["Ta", 10.89, 9.93, 10.87], ["Ta", 7.9, 1.43, 1.59], ["Ta", 1.37, 0.67, 3.12], ["Ta", 11.78, 7.42, 2.1], ["Ta", 1.12, 1.27, 10.87], ["Ta", 6.51, 8.0, 1.17], ["Ta", 0.5, 11.28, 0.36], ["Ta", 11.31, 0.89, 8.77]]}, "notes_on_the_results": {"doubts": ["Above about 300 µΩ·cm, localisation and the functionals' too small gaps matter, so the true value may be far higher."]}, "run_times": ["melting and quenching, on the learned potential PET-MAD-XS, 3 runs (140 atoms): 1,102 to 1,115 s each on 4 vCPUs (AMD EPYC).", "relaxations with the learned potential PET-MAD, and not DFT, 3 runs (140 atoms): 24 to 36 s each on 4 vCPUs (Intel Xeon).", "PBEsol relaxation, in VASP, 6 runs (140 atoms): 210 to 1,765 s each on 32 vCPUs (AMD EPYC, Intel Xeon).", "r²SCAN single point with optical matrix elements, in VASP, 3 runs (140 atoms): 365 to 646 s each on 32 vCPUs (AMD EPYC).", "PBEsol single point with optical matrix elements, in VASP, 3 runs (140 atoms): 326 to 425 s each on 32 vCPUs (AMD EPYC, Intel Xeon).", "LDA single point with optical matrix elements, in VASP, 3 runs (140 atoms): 449 to 618 s each on 32 vCPUs (AMD EPYC)."]}